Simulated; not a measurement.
{"formula": "Y3RhO", "space_group": "Cmcm", "property": "magnetic moments under pressure", "method": {"name": "r²SCAN, from cells of slightly less and more volume with the shape and atoms relaxed, at 0 K", "program": "dft", "known_error": "In our tests of r²SCAN on three strongly magnetic metals, the net moment's fall with pressure was within 12% of the measured one in two of them, but three times too small in YFe₂, and in 29 crystals whose d ln m/d ln V was 1 or more, another meta-GGA found no magnetic order in half, and typically differed by a factor of two in the rest."}, "caution": "Some of these results are doubtful; see the notes after them.", "structure": {"cell": {"a": 3.664, "b": 12.139, "c": 9.134}, "sites": [["Y", "4c", 0, 0.0655, 0.25], ["Y", "8f", 0, 0.3666, 0.0657], ["Rh", "4c", 0, 0.7444, 0.25], ["O", "4a", 0, 0, 0]], "relaxed_in": "r²SCAN", "starting_structure": "a calculated one from the Alexandria database"}, "values": {"log_moment_slope_with_log_volume": null, "hydrostatic_bulk_modulus_GPa": 95.8}, "ground_state": {"method": "r²SCAN", "program": "dft", "energy_above_hull_meV_per_atom": 82, "magnetic_order": "ferromagnetic", "kind_of_order_is_decided_in_this_method": false}, "notes_on_the_results": {"notes": ["With 2% less and more volume (steps of 0.02 in ln V), and the shape and atoms relaxed, in the same magnetic order, the pressure changes by +1.98 and −1.85 GPa, which is a bulk modulus of 95.8 GPa. Each 1% of volume changes a by 0.31%, b by 0.31% and c by 0.38%.", "The integral of the spin density's size, which is 0.07 μB per atom, changes by −14.87% when squeezed and by +5.11% when stretched. Those make no single slope, as where the spin state changes. The squeezed side alone gives a d ln m/d ln V of 7.44 and the stretched side 2.56, and neither counts as a result.", "Its elastic constants didn't settle whether the structure is mechanically stable, and these results are for it with its symmetry kept.", "The remaining notes are on the crystal's structure and ground state.", "The magnetic order is undecided, since a rougher run with opposed spins, which are slight within the atomic spheres, ended near or below parallel spins and wasn't followed up. DFT often gives a metal weak moments that the real one lacks, so this one's may not be real."]}, "run_times": {"this_property": ["r²SCAN relaxation in a fixed cell, 8 runs (10 atoms, 432 k-points, spin-polarised): from 20 s (1 step) to 82 s (3 steps) on 16 vCPUs, summing to 6.1 min."]}}